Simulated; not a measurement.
{"material": "amorphous In₉₂Hf₈ oxide", "nominal_atomic_percent": {"Hf": 3.15, "In": 36.22, "O": 60.63}, "how_its_cells_were_made": "The learned potential PET-MAD-S 1.6 cooled 6 melts of about 100 atoms (starting temperature 3100 to 3900 K) at 69 to 85 K/ps, with its pressure corrected to DFT's, to 45% of their starting temperature, and then to 300 K in a few ps. VASP, in r²SCAN+rVV10 without spin, then relaxed each glass's atoms and volume at 0 K. Springs kept the hot anions from pairing. So fast a quench leaves more disorder than a real glass has, and the composition may really crystallise or unmix.", "remarks": ["Some of these results are doubtful; see the notes after them."], "cell": "Number 4 of 5. One cell's values scatter about the glass's.", "atoms_in_the_cell": {"Hf": 3, "In": 36, "O": 60}, "structure": {"method": "A learned potential's quench, last relaxed in r²SCAN+rVV10 by our DFT code.", "cubic_cell_side_angstrom": 10.944, "positions_angstrom": {"Hf": [[6.04, 5.94, 1.1], [10.34, 2.06, 7.16], [1.52, 10.44, 7.72]], "In": [[6.16, 1.14, 3.71], [10.6, 7.71, 8.07], [9.27, 8.15, 0.76], [2.52, 5.78, 10.44], [0.45, 5.25, 4.53], [5.99, 4.35, 4.66], [9.2, 2.76, 4.21], [2.99, 9.59, 4.68], [1.5, 1.81, 4.45], [5.35, 5.49, 8.35], [6.95, 10.49, 0.44], [9.41, 7.83, 4.92], [3.67, 1.0, 1.93], [9.54, 10.74, 2.67], [4.18, 8.85, 0.79], [7.48, 7.79, 8.87], [3.53, 6.42, 4.28], [6.42, 8.88, 3.33], [10.55, 4.92, 9.82], [9.68, 0.03, 9.75], [0.28, 2.68, 1.5], [3.53, 4.01, 2.16], [4.75, 9.81, 8.33], [7.82, 2.53, 0.87], [8.7, 5.22, 6.9], [1.4, 9.93, 0.07], [7.19, 2.17, 7.35], [2.26, 3.93, 7.1], [5.92, 7.64, 6.13], [9.21, 5.32, 1.88], [2.54, 6.98, 7.44], [1.74, 2.23, 9.79], [8.19, 10.34, 6.25], [4.12, 1.43, 6.28], [1.06, 7.36, 2.15], [4.88, 2.13, 9.51]], "O": [[3.32, 5.16, 8.52], [4.62, 8.28, 4.6], [0.33, 0.98, 8.62], [4.22, 5.07, 0.48], [7.22, 4.34, 1.67], [6.18, 6.47, 10.06], [9.23, 6.28, 8.89], [7.99, 1.67, 2.86], [4.98, 2.5, 2.67], [2.79, 10.29, 9.31], [10.3, 6.74, 3.34], [5.38, 7.67, 1.9], [8.71, 0.67, 8.03], [5.5, 10.61, 2.12], [0.54, 3.56, 8.29], [9.49, 9.85, 4.57], [10.37, 4.04, 2.99], [2.1, 5.69, 5.85], [8.91, 0.63, 0.62], [3.34, 0.57, 4.17], [3.5, 2.05, 0.07], [4.9, 5.67, 5.88], [6.55, 10.43, 4.86], [7.88, 6.79, 1.35], [0.08, 3.28, 5.51], [8.0, 9.44, 2.01], [4.4, 7.7, 7.82], [2.99, 2.97, 5.43], [8.76, 1.52, 5.81], [1.1, 6.45, 8.95], [8.03, 4.39, 5.0], [0.85, 0.74, 6.19], [0.69, 1.02, 0.23], [9.06, 8.56, 7.02], [6.59, 9.17, 7.47], [2.07, 5.48, 2.97], [5.99, 3.53, 8.46], [2.42, 7.68, 0.45], [5.92, 2.39, 5.51], [5.47, 9.48, 10.28], [0.17, 9.44, 9.31], [8.37, 9.19, 10.13], [9.6, 3.62, 0.35], [4.97, 5.3, 3.11], [1.33, 4.07, 10.92], [10.61, 6.43, 0.61], [2.13, 2.52, 2.5], [3.35, 10.39, 6.66], [2.77, 10.12, 1.61], [8.88, 3.4, 7.81], [3.09, 2.2, 8.15], [5.5, 0.86, 7.86], [10.74, 1.38, 3.22], [1.29, 8.6, 6.95], [6.5, 1.48, 10.66], [2.01, 8.0, 3.92], [10.29, 6.27, 6.11], [7.36, 7.51, 4.6], [10.89, 9.23, 1.54], [7.01, 6.32, 7.39]]}}, "density": {"method": "The volume that VASP's r²SCAN+rVV10 gave after the learned potential's quench.", "known_error": "It was 4% from the measured density (root mean square) in 45 oxide glasses and dense films.", "g_per_cm3": 7.13}, "thermal_conductivity": {"method": "Calculated by the harmonic theory of Allen and Feldman, in r²SCAN+rVV10 without spin, by our plane-wave PAW DFT code. That relaxed the cell's atoms again at its volume, to 0.003 eV/Å, and found its force constants by perturbation theory, at 500 eV and Γ. They were interpolated to 4×4×4 wavevectors, with the long-ranged forces of the Born charges. A mode's diffusivity sums its couplings to the others by the heat flux, and we gave that sum's delta function a Gaussian's standard deviation of 1 meV, which is four spacings of the lower half of the modes. The modes have Bose–Einstein statistics, and the structure is frozen at every temperature. Anharmonicity, the long free paths of sound waves, any electrons' heat and a film's interfaces are left out.", "known_error": "It usually reads low, and it failed its check on films. For about 55 bulk oxide glasses at room temperature, it gave a median 0.8 of the measured value, and 0.65 to 1.1 for eight in ten. About a quarter of those were measured as diffusivities, which we multiplied by our own heat capacities. For 19 oxide and nitride films the median was 0.8 too, but that range was 0.5 to 1.6, and it predicted the changes between one laboratory's films no better than assuming none. In–Zn and In–Ga–Zn oxides read 0.45 to 0.75, and no oxide of Hf or Zr could be checked. Other temperatures are nearly unchecked, and the cold values can be much lower still, as Si₃N₄'s was at 100 K.", "at_300_k_w_per_m_k": 0.821, "along_x_y_and_z_at_300_k_w_per_m_k": [0.84, 0.836, 0.785], "by_temperature_w_per_m_k": {"100 K": 0.457, "150 K": 0.602, "200 K": 0.703, "250 K": 0.773, "300 K": 0.821, "400 K": 0.878, "500 K": 0.908, "600 K": 0.926}}, "dielectric_response": {"method": "Perturbation theory in r²SCAN+rVV10 by our DFT code, on a shifted 2×2×2 mesh, with the ions' part from the harmonic modes at Γ. One soft mode can dominate that part in a cell.", "known_error": "These weren't themselves checked against measurements. In 356 oxide cells both constants were a median 2% above those of a method in VASP, whose static constant erred by about 25% against measured oxides. That one was 1.6 to 1.8 times too high for five of nine films with much La or Zr, and only 0.4 to 0.6 of the four highest measured constants, those of Nb₂O₅, SrTa₂O₆, LaLuO₃ and a bismuth borate.", "electronic_dielectric_constant": 4.45, "static_dielectric_constant": 16.1, "mean_born_charges_e": {"Hf": 4.77, "In": 3.27, "O": -2.2}}, "notes_on_the_results": {"remarks": ["1 of the 6 melts ended with crystallites or stacked layers, and is left out."]}, "run_times": ["r²SCAN+rVV10 relaxation, perturbation theory with a field and Allen–Feldman sums in our DFT code (99 atoms): 634 s on 16 vCPUs (AMD EPYC)."]}